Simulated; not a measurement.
{"formula": "Ti4Cu2Ga5", "space_group": "P2/m", "property": "orbital make-up of the electronic states", "method": {"name": "r²SCAN, with Löwdin's projections of the states", "program": "our DFT code", "known_error": "In our tests on 61 crystals, our DFT code and VASP agreed within 0.05 eV on a centre and 1 point on a share nine times in ten, but another choice of orbitals often changes a share by 10 to 60% of itself, and typically moves a centre by 0.1 eV, or by 0.3 for an early metal's d and 0.7 for a metal's p."}, "notes": ["Our DFT code projects the states on free atoms' orbitals, made orthogonal by Löwdin's method, and our own script averages over energy, so counts and shares are approximate.", "A shell's centre is the mean energy of the middle 80% of its filled states, over all its element's atoms, and its marks are the means around their 10% and 90% points. Its count includes its share of the bonds, so a formally empty shell has one too.", "Energies are from the Fermi level, and states are counted down to −12 eV, or −17 for Ti 3d, Ga 4s and Ga 4p. A shell may have gaps between its marks, so its centre is a mean and needn't be a level. Weight in a distant band can pull a mark far out, and the centre too.", "Densities of states are of both spins, and are converged to about 5%, except beside narrow peaks and in dips. Those at the Fermi level are averaged over about 0.1 eV, so beside a steep edge they take in its tail.", "The rest of the states lies in shells that aren't named, such as most elements' outer s, or in no orbital, as between the atoms. Most metals' empty p shells aren't projected on, so their neighbours' counts and shares take in part of that weight."], "caution": "The crystal's structure or ground state is in some doubt; see the notes after the results.", "values": {"filled_shells": {"Ti 3d": {"electrons_per_atom": 3.0, "centre_eV": -1.61, "lower_mark_eV": -4.8, "upper_mark_eV": -0.2}, "Cu 3d": {"electrons_per_atom": 9.6, "centre_eV": -3.55, "lower_mark_eV": -4.4, "upper_mark_eV": -2.5}, "Ga 4s": {"electrons_per_atom": 1.1, "centre_eV": -6.72, "lower_mark_eV": -9.8, "upper_mark_eV": -2.7}, "Ga 4p": {"electrons_per_atom": 2.4, "centre_eV": -3.34, "lower_mark_eV": -7.9, "upper_mark_eV": -0.8}}, "states_at_the_fermi_level_per_eV_per_atom": 0.6, "mean_states_per_eV_per_atom_in_ranges_from_the_fermi_level": {"−1.5 to 0 eV": 0.67, "−0.3 to 0 eV": 0.64, "0 to 0.3 eV": 0.54, "0 to 1.5 eV": 0.63}, "shares_at_the_fermi_level_percent": {"Ti 3d": 71, "Ga 4p": 15, "Cu 3d": 4, "Ga 4s": 1, "the rest": 8}, "states_at_the_fermi_level_per_eV_per_atom_of_its_element": {"Ti 3d": 1.17, "Cu 3d": 0.15, "Ga 4s": 0.019, "Ga 4p": 0.2}}, "structure": {"cell": {"a": 6.67, "b": 2.836, "c": 8.757, "beta": 94.05}, "sites": [["Ti", "2m", 0.221, 0, 0.5558], ["Ti", "2m", 0.3362, 0, 0.1106], ["Cu", "2n", 0.4417, 0.5, 0.3664], ["Ga", "1b", 0, 0.5, 0], ["Ga", "2n", 0.0724, 0.5, 0.2996], ["Ga", "2n", 0.3124, 0.5, 0.8329]], "relaxed_in": "r²SCAN", "starting_structure": "a calculated one from the Alexandria database"}, "ground_state": {"method": "r²SCAN", "program": "our DFT code", "energy_above_hull_meV_per_atom": 54, "magnetic_order": "antiferromagnetic"}, "notes_on_the_results": {"notes": ["Within 1.5 eV of the Fermi level the density of states, per eV and atom and averaged over about 0.1 eV, is highest (0.95) at +1.40 eV. Within 1.5 eV of the Fermi level it is lowest (0.52) at +0.30 eV.", "The remaining notes are on the crystal's structure and ground state.", "Only some starts reach its moments, and DFT often gives such a metal moments that the real one lacks, so this one's may not be real."]}, "run_times": {"this_property": ["Our DFT code, r²SCAN single point with density of states (22 atoms, 144 k-points, 920-point k-mesh for the density of states, spin-polarised): 4.4 min on 16 vCPUs (Intel Xeon)."]}}